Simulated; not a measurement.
{"formula": "C28H16Cu2FeN12", "space_group": "P-1", "property": "point defect", "of": {"defect": "H vacancy", "site": ["H", "2i", 0.1736, 0.4882, 0.9099]}, "method": {"name": "r²SCAN+rVV10 supercell at one k-point, searched from several starting structures in PBEsol, corrected for its size, and set against HSE06's band edges", "program": "VASP 6.6.1, with our DFT code for the band edges and the permittivity, our DFT code for the search for higher spins, and pydefect 0.10.1 for the correction"}, "notes": ["Only the nearest neighbours are listed, so longer bonds may be left out. HSE06 may make the gap of a non-magnetic compound of Fe far too wide, as it does pyrite's by over 1 eV, so levels may lie nearer one edge or both than is given. The edges' error also passes into the formation energies of charged states, and of those with a shallow or localised carrier.", "The remaining notes are on the crystal's structure and ground state.", "The gap in r²SCAN+rVV10 is typically 20 to 30% too narrow, by our tests."], "caution": "Some of these results are doubtful; see the notes after them.", "structure": {"cell": {"a": 6.69, "b": 7.605, "c": 13.37, "alpha": 75.41, "beta": 84.65, "gamma": 80.38}, "sites": [["Fe", "1a", 0, 0, 0], ["Cu", "2i", 0.4348, 0.398, 0.082], ["C", "2i", 0.0087, 0.8386, 0.2177], ["C", "2i", 0.0361, 0.6034, 0.7638], ["C", "2i", 0.0604, 0.2433, 0.6825], ["C", "2i", 0.0617, 0.7098, 0.6646], ["C", "2i", 0.0892, 0.6588, 0.3881], ["C", "2i", 0.1902, 0.5702, 0.8314], ["C", "2i", 0.2449, 0.7796, 0.6368], ["C", "2i", 0.2688, 0.242, 0.6592], ["C", "2i", 0.2742, 0.8943, 0.5364], ["C", "2i", 0.275, 0.2205, 0.0748], ["C", "2i", 0.3149, 0.651, 0.0364], ["C", "2i", 0.3172, 0.0879, 0.8375], ["C", "2i", 0.3939, 0.7401, 0.7091], ["C", "2i", 0.3969, 0.1599, 0.7389], ["N", "2i", 0.1166, 0.0879, 0.8591], ["N", "2i", 0.1721, 0.1294, 0.0511], ["N", "2i", 0.1988, 0.7872, 0.0223], ["N", "2i", 0.2175, 0.5731, 0.4399], ["N", "2i", 0.2918, 0.9892, 0.4547], ["N", "2i", 0.3662, 0.6381, 0.8052], ["H", "2i", 0.0557, 0.259, 0.3902], ["H", "2i", 0.1034, 0.4526, 0.2094], ["H", "2i", 0.1686, 0.8395, 0.1974], ["H", "2i", 0.1736, 0.4882, 0.9099], ["H", "2i", 0.3256, 0.3065, 0.5825], ["H", "2i", 0.4137, 0.0283, 0.9017], ["H", "2i", 0.4405, 0.8478, 0.2754], ["H", "2i", 0.4641, 0.2055, 0.3108]], "relaxed_in": "r²SCAN+rVV10", "starting_structure": "a measured one from the Crystallography Open Database"}, "values": {"host_band_gap_eV": 2.72, "stable_charges": null, "transition_levels": [{"charges": "+1/0", "above_valence_band_eV": null, "below_conduction_band_eV": null}, {"charges": "0/-1", "above_valence_band_eV": null, "below_conduction_band_eV": null}], "formation_energy_with_fermi_level_at_valence_band_top_eV": {"+1": null, "0": null, "-1": 3.58}, "formation_energy_with_fermi_level_in_mid_gap_eV": null, "growth_for_these_energies": {"chemical_potentials_from_elements_at_0_K_eV": {"H": -0.44}, "in_equilibrium_with": ["the phases into which the crystal would decompose, in its place", "elemental C", "solid NH₃ from the Materials Project", "solid C₃H₆N₆"]}, "unpaired_electrons": {"+1": null, "0": 1, "-1": 0}}, "ground_state": {"method": "r²SCAN+rVV10", "program": "our DFT code", "energy_above_hull_meV_per_atom": 283, "magnetic_order": "none"}, "notes_on_the_results": {"notes": ["Charges from +3 to −1 were calculated, in a supercell of 118 atoms whose images lie 9.3 Å apart. There, at one mean-value k-point, away from Γ, VASP relaxed eleven defect structures with PBEsol, and then, with r²SCAN+rVV10, the best at each charge that the defect held. A relaxation stops, often at its first step in the second functional, once it is predicted to gain under 4 meV more in the first or 8 meV in the second, and that gain is counted. One that runs out of steps may have up to 50 meV left. The size correction (after Kumagai and Oba) uses a static permittivity of 3.6 to 4.7 by axis. Of the two sites on which it settled, it is on the one that is lowest at a charge of +1, by 1.03 eV in PBEsol. Its other charges were started only there, and on another site its levels may differ. Of the eight sites that H has, only three were calculated.", "Aligned by the mean electrostatic potential, HSE06's valence-band top lies 0.83 eV below r²SCAN+rVV10's, and its conduction-band bottom 0.39 eV above r²SCAN+rVV10's, whose gap is 1.50 eV with the supercell's settings. Unless it is said below, a deep level stays put while those edges move, so its depth changes by that edge's shift.", "At a charge of +1, one H atom nearby moves 1.3 Å, to lie between two empty sites, and then has 1 C at 1.08 Å, while 2 other H atoms move 0.8 to 0.9 Å. At a charge of 0, with one unpaired electron and 53% of the atoms' spin on one Cu and one C, one H atom nearby moves 2.1 Å, to lie between two empty sites, and then has 1 C at 1.08 Å, while 2 other H atoms move 1.2 to 1.9 Å. At a charge of −1, one H atom nearby moves 1.1 Å, to lie between two empty sites, and then has 1 C at 1.09 Å, while 2 other H atoms move 0.6 to 0.9 Å, and two C have formed a bond of 1.55 Å.", "By these energies the crystal can't form from H₂ and N₂ at 1000 K and 1 bar (−0.71 eV for H and −1.03 eV for N), so, of the growths that its competing phases allow, the one that needs the least of those gases is taken, whether or not it is the best. These energies put the crystal 283 meV per atom above its competing phases of other formulas, so it is taken as level with them, which narrows the chemical potentials' range or fixes them.", "Where a closed shell's last filled and first empty orbitals lay close in energy and were at least partly localised, our DFT code relaxed it in r²SCAN+rVV10 both without spin and as a triplet. For the charge of +1, where they lay 0.20 eV apart, the triplet puts a hole into the valence band, and so isn't counted as a state of the defect; its total energy is 0.17 eV lower than the closed shell's. With the true, wider gap the defect might hold such a triplet, so the spin at +1 is unsure in r²SCAN+rVV10. No state with opposed spins and no net moment was sought.", "The following capture's numbers are only for information, and aren't settled, since the energy of one of its two charges isn't. At a charge of −1 the defect can capture a hole from the valence-band top, which frees 1.67 eV. The energy that the atoms then give to phonons is uncertain, since before they move the captured carrier may lie partly in a band, so it isn't given, and nor is what follows from it. Any error in HSE06's gap passes into these energies.", "It didn't settle on every site, so a lower one may have been missed.", "This method gives each carrier all of its band edge's move from r²SCAN to HSE06, or none of it, though a carrier may really take a part. Carriers that several atoms near the defect share are given none, which may leave the calculated state too low at a charge of +1 and 0. So the energy at a charge of +1 or 0 turns on that, and isn't settled. That leaves the list of stable charges, the formation energy in mid-gap and the levels (+1/0) and (0/−1) unsettled.", "These numbers aren't settled, and are only for information. The charges that came out stable are +1, 0 and −1. With the Fermi level at the valence-band top, the formation energy came out at 1.88 eV at a charge of +1 and 1.91 eV at 0. Counted from the valence-band top, the runs put the level (+1/0) at 0.02 eV and the level (0/−1) at 1.67 eV. In mid-gap the formation energy came out at 1.91 eV.", "No growth is in equilibrium with so unstable a crystal. Its own atoms' chemical potentials are on average 0.28 eV higher than those that are used, and one element's may be many times that, which would shift the formation energies, but not the levels.", "The remaining notes are on the crystal's structure and ground state.", "Its volume ends 6% smaller than in the measured structure from which it began. The calculation leaves out thermal and zero-point expansion."], "on_the_method": {"known_error": "This sort of defect wasn't checked systematically, but donors' levels deeper than 0.1 eV were 0.4 eV from measured ones on average, and anion vacancies' 0.6 eV; formation energies were 0.5 eV off for Schottky and Frenkel pairs, nearly all in halides, and a like calculation of neutral oxygen vacancies was 0.8 eV off."}}, "run_times": {"this_property": ["Our DFT code, r²SCAN single point, 2 runs (59 atoms): 10 s (18 k-points) and 24 s (80 k-points) on 16 vCPUs (AMD EPYC).", "Our DFT code, r²SCAN single point with band energies, 4 runs (59 atoms): from 16 s (18 k-points, bands at 15 k-points) to 33 s (18 k-points, bands at 88 k-points) on 16 vCPUs (AMD EPYC), summing to 95 s.", "Our DFT code, HSE06 single point with band energies (59 atoms, 18 k-points, bands at 6 k-points): 7.2 min on 32 vCPUs (AMD EPYC).", "Our DFT code, r²SCAN DFPT Γ-point phonons, permittivity and Born charges with their ground state (59 atoms, 40 k-points, further k-points of its own for the field's response): 7.5 min on 16 vCPUs (Intel Xeon).", "pydefect, finite-size charge corrections, 11 runs: 2 to 4 s each on 4 vCPUs, summing to 30 s.", "Our DFT code, r²SCAN+rVV10 relaxation of a supercell's atoms, to compare its spins, 2 runs (117 atoms, 1 k-point): 4.2 min (4 steps) and 51 min (spin-polarised, 20 steps) on 4 vCPUs (Intel Xeon).", "Its runs, timed or not, include those on the perfect crystal, and any on an element, but not those behind its hull of competing phases."]}}